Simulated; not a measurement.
{"formula": "BaC2", "space_group": "I4/mmm", "property": "point defect", "of": {"defect": "Ba vacancy"}, "method": {"name": "r²SCAN supercell at one k-point, searched from several starting structures in PBEsol, corrected for its size, and set against HSE06's band edges", "program": "VASP 6.6.1, with our DFT code for the band edges and the permittivity, and pydefect 0.10.1 for the correction"}, "notes": ["Charges from +2 to −2 were calculated, in a supercell of 48 atoms whose images lie 11.4 Å apart. There, at one mean-value k-point, away from Γ, VASP relaxed 13 defect structures with PBEsol, and then, with r²SCAN, the best at each charge that the defect held. A relaxation stops, often at its first step in the second functional, once it is predicted to gain under 4 meV more in the first or 8 meV in the second, and that gain is counted. One that runs out of steps may have up to 50 meV left. The size correction (after Kumagai and Oba) uses a static permittivity of 9.6 to 11.2 by axis.", "Only the nearest neighbours are listed, so longer bonds may be left out.", "The remaining notes are on the crystal's structure and ground state.", "A real form can lie above another if it is made at high pressure or temperature. DFT can also misrank two forms, as r²SCAN puts rutile above anatase, and hcp Co above bcc.", "The gap in r²SCAN is typically 20 to 30% too narrow, by our tests."], "caution": "Some of these results are doubtful; see the notes after them.", "values": {"stable_charges": null, "transition_levels": null, "formation_energy_with_fermi_level_at_valence_band_top_eV": null, "formation_energy_with_fermi_level_in_mid_gap_eV": null}, "structure": {"cell": {"a": 4.378, "c": 7.243}, "sites": [["Ba", "2a", 0, 0, 0], ["C", "4e", 0, 0, 0.4134]], "relaxed_in": "r²SCAN", "starting_structure": "a calculated one from the Materials Project"}, "ground_state": {"method": "r²SCAN", "program": "our DFT code", "energy_above_hull_meV_per_atom": 51, "magnetic_order": "none"}, "notes_on_the_results": {"notes": ["The band edges are HSE06's, by our DFT code, 2.9 eV apart. Aligned by the mean electrostatic potential, HSE06's valence-band top lies 0.68 eV below r²SCAN's, and its conduction-band bottom 0.28 eV above r²SCAN's, whose gap is 1.91 eV with the supercell's settings. Unless it is said below, a deep level stays put while those edges move, so its depth changes by that edge's shift.", "The defect's levels aren't settled, since the perfect crystal itself gains by the distortion that the defect sets off.", "What follows is what came out all the same, and none of it is settled. Started from the distortion around one of the defect's states, the perfect supercell falls by 0.21 eV in PBEsol, and each state's energy may hold a gain of that kind. As the Fermi level rises through the gap, the defect's charge goes from 0 to −1, then −2. (0/−1) isn't settled: at a charge of 0, a further hole may well be held like the one before it, but this method can't show by how much. (−1/−2) isn't settled: at a charge of −1, its hole might trap itself in so polar a crystal, and no distortion that would trap it was calculated. It isn't known whether the defect can turn positive.", "At a charge of −2, one C atom nearby moves 1.5 Å away from the site, and then has 1 C at 1.25 Å, while one other C atom moves 0.9 Å away from the site.", "Formation energy, not settled: 7.38 eV with the Fermi level in mid-gap (9.83 eV or less at the valence-band top and 4.51 eV at the conduction-band bottom), under the conditions of growth that favour the defect most, with a chemical potential, counted from the element at 0 K, of −0.12 eV for Ba, in equilibrium with solid Ba₂C₃ from our own calculations and solid BaC₆ from the Materials Project. These energies put the crystal 51 meV per atom above its competing phases of other formulas, so it is taken as level with them, which narrows the chemical potentials' range or fixes them.", "At a charge of −2 at least one starting structure didn't settle, or rearranged the whole cell, and is left out.", "These further numbers aren't settled. A state at a charge of 0 isn't counted, since some of the charge is in a band. A state at a charge of −1 isn't counted, since a carrier might trap itself more deeply. If they are counted, then by r²SCAN's own states, at 0, −1 and −2, (0/−1) lies 0.11 eV above the valence-band top, and (−1/−2) lies 0.38 eV above the valence-band top. A carrier in a wide orbital is counted from its band edge there, and moves with it from r²SCAN to HSE06. The energy of so spread a hole depends on the cell. At its one k-point, the perfect crystal's highest filled level lies 0.01 eV below the valence-band top.", "The remaining notes are on the crystal's structure and ground state.", "Another structure of this formula, one from the Materials Project in space group C2/c, lies 6 meV per atom below the crystal."], "on_the_method": {"known_error": "This sort of defect wasn't checked systematically, but donors' levels deeper than 0.1 eV were 0.4 eV from measured ones on average, and anion vacancies' 0.6 eV; formation energies were 0.5 eV off for Schottky and Frenkel pairs, nearly all in halides, and a like calculation of neutral oxygen vacancies was 0.8 eV off."}}, "run_times": {"this_property": ["Our DFT code, r²SCAN single point (3 atoms, 128 k-points): 5 s on 4 vCPUs (Intel Xeon).", "Our DFT code, HSE06 single point with band energies (3 atoms, 128 k-points, bands at 3 k-points): 8 s on 16 vCPUs (AMD EPYC).", "Our DFT code, r²SCAN single point with band energies (3 atoms, 245 k-points, bands at 4 k-points): 5 s on 4 vCPUs (Intel Xeon).", "Our DFT code, r²SCAN DFPT Γ-point phonons, permittivity and Born charges with their ground state (3 atoms, 200 k-points, further k-points of its own for the field's response): 14 s on 4 vCPUs (AMD EPYC).", "pydefect, finite-size charge corrections, 14 runs: 2 to 3 s each on 4 vCPUs (AMD EPYC), summing to 32 s.", "Its runs, timed or not, include those on the perfect crystal, and any on an element, but not those behind its hull of competing phases."]}}